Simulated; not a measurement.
{"material": "amorphous Hf₀.₈Al₀.₂O₁.₉ on Si₃Ge", "family": "amorphous insulators on silicon, germanium and other cubic channels", "design": {"channel": "Si3Ge", "host": "Hf", "guest": "Al", "share": 0.2, "nitrogen": 0}, "what": "one cell of amorphous Hf₀.₈Al₀.₂O₁.₉", "formula": "Al8Hf32O76", "method": "Quenched from the melt with the learned potential PET-MAD, which also gave the vibrations, and relaxed with its cell in r²SCAN (our DFT code). The gap with vibrations is from one snapshot, so its difference from the gap at rest is noisy. A gap is at Γ. It passes over one filled level for every 20 anions, and up to as many empty ones that are spread over fewer than ten atoms. The optical permittivity is from r²SCAN in VASP.", "check_against_measurements": {"summary": "This method failed its check, against internal photoemission from one group on 12 channels and photoemission from seven groups on silicon. Between channels, a change in the insulator's conduction edge over the channel's valence edge was 0.68 eV off (root mean square), where 0.5 was allowed and predicting no change gives 0.70. A change of insulator was 0.69 eV off for electrons, against 0.64, and 0.87 for holes, against 0.92. Without silica, both were about twice as far off as predicting no change. Against internal photoemission, the conduction edges of insulators other than silica lay 0.5 eV too low on silicon, on average, and 0.5 eV too high on germanium. Barriers for holes were 0.7 eV too high on average, and Al₂O₃'s and HfO₂'s on silicon 0.9 to 2.3 eV too high. Nine of the alloy channels weren't compared, SiGe among them. The channel's gap, which the barrier for electrons subtracts, is unchecked, as are the density, the permittivity and the bonds.", "properties": {}}, "caveats": ["By our own rule, a cell is partly crystallised if its cations' strongest Bragg peak is over half a perfect crystal's. Glassy ones have 0.15 to 0.4 of it, and some lie between.", "The hybrid's gaps of these glasses can miss those of real films by about 2 eV either way. Silica's is 9.9 eV against a measured 8.9 (Afanas'ev and Stesmans, 2000)."], "quench_ps": 13.8, "partly_crystallised": false, "density_g_cm3": 7.94, "optical_permittivity_zz": 3.74, "gap_ev": {"r2scan": 4.674, "hse06": 5.77, "dielectric_dependent_pbe0": 6.694, "dielectric_dependent_pbe0_with_vibrations": 6.729}, "cations": {"Al": {"anions_around": 4.5, "median_bond_angstrom": 1.79}, "Hf": {"anions_around": 6.344, "median_bond_angstrom": 2.113}}, "largest_force_left_ev_angstrom": 0.043, "structure_from_learned_potential": {"lattice_angstrom": [[11.472, 0.0, 0.0], [0.0, 11.472, 0.0], [0.0, 0.0, 11.472]], "sites_fractional": [["O", 0.1524, 0.9113, 0.6836], ["Hf", 0.1112, 0.095, 0.6724], ["O", 0.2647, 0.0584, 0.57], ["Hf", 0.9677, 0.1857, 0.0959], ["Hf", 0.9309, 0.8458, 0.0821], ["O", 0.7151, 0.4523, 0.353], ["O", 0.8218, 0.673, 0.4331], ["Hf", 0.8098, 0.3917, 0.9242], ["Al", 0.4338, 0.386, 0.552], ["O", 0.7011, 0.074, 0.8664], ["O", 0.3121, 0.2937, 0.9945], ["O", 0.2803, 0.4137, 0.7979], ["O", 0.4842, 0.4466, 0.9424], ["O", 0.3033, 0.6379, 0.8934], ["Hf", 0.3499, 0.2351, 0.8132], ["O", 0.507, 0.8916, 0.0012], ["O", 0.9656, 0.693, 0.0056], ["Hf", 0.6789, 0.0753, 0.2516], ["O", 0.1386, 0.5411, 0.0162], ["O", 0.0862, 0.6981, 0.7918], ["O", 0.0635, 0.6642, 0.4664], ["Hf", 0.7107, 0.4474, 0.6379], ["O", 0.9464, 0.2235, 0.2617], ["Hf", 0.2509, 0.5331, 0.6683], ["O", 0.3454, 0.0602, 0.0923], ["O", 0.7999, 0.3227, 0.7361], ["Hf", 0.9885, 0.3399, 0.6089], ["Al", 0.713, 0.149, 0.0039], ["O", 0.8578, 0.4561, 0.5406], ["Hf", 0.5616, 0.3691, 0.3322], ["O", 0.8062, 0.1031, 0.1242], ["Al", 0.5441, 0.3761, 0.0689], ["Hf", 0.4162, 0.1219, 0.4896], ["O", 0.013, 0.991, 0.0293], ["O", 0.4706, 0.2932, 0.1811], ["Hf", 0.9731, 0.5276, 0.093], ["O", 0.8758, 0.2245, 0.5146], ["O", 0.5942, 0.3716, 0.5437], ["O", 0.0724, 0.4913, 0.6704], ["O", 0.456, 0.7665, 0.5349], ["Hf", 0.9479, 0.559, 0.3997], ["O", 0.5057, 0.6674, 0.7811], ["Hf", 0.4184, 0.7793, 0.8941], ["O", 0.0279, 0.6189, 0.2451], ["Hf", 0.8653, 0.0379, 0.5248], ["O", 0.4641, 0.5039, 0.3884], ["Hf", 0.7898, 0.8157, 0.3382], ["Hf", 0.2986, 0.4718, 0.9722], ["O", 0.8878, 0.4652, 0.2493], ["O", 0.2215, 0.3623, 0.2432], ["O", 0.1752, 0.9395, 0.253], ["O", 0.1415, 0.1493, 0.1154], ["Hf", 0.7644, 0.7561, 0.6036], ["Hf", 0.196, 0.3283, 0.4102], ["O", 0.5342, 0.0545, 0.364], ["O", 0.6855, 0.492, 0.8182], ["O", 0.7653, 0.852, 0.0407], ["O", 0.9654, 0.3557, 0.0513], ["O", 0.1313, 0.2465, 0.5614], ["Hf", 0.0635, 0.7777, 0.6101], ["O", 0.1538, 0.8508, 0.4657], ["O", 0.6687, 0.838, 0.4709], ["O", 0.0036, 0.2291, 0.7417], ["O", 0.426, 0.2876, 0.4258], ["O", 0.9426, 0.8411, 0.2563], ["O", 0.3609, 0.5333, 0.1183], ["O", 0.2626, 0.1631, 0.3496], ["O", 0.1219, 0.7986, 0.1113], ["O", 0.0311, 0.3951, 0.4256], ["Hf", 0.5156, 0.8711, 0.3895], ["Hf", 0.1206, 0.7613, 0.3042], ["Hf", 0.4055, 0.604, 0.2631], ["O", 0.5901, 0.4771, 0.1781], ["O", 0.468, 0.1093, 0.8686], ["O", 0.4923, 0.7553, 0.252], ["O", 0.2653, 0.6789, 0.3128], ["O", 0.7318, 0.6846, 0.2168], ["O", 0.6547, 0.6151, 0.6051], ["Al", 0.5659, 0.564, 0.8808], ["Hf", 0.3223, 0.8767, 0.607], ["Hf", 0.1475, 0.7096, 0.9557], ["Hf", 0.1802, 0.0159, 0.4075], ["O", 0.649, 0.8966, 0.2492], ["O", 0.906, 0.6762, 0.672], ["O", 0.6932, 0.236, 0.3209], ["O", 0.6651, 0.3015, 0.0072], ["O", 0.9334, 0.4972, 0.8708], ["O", 0.6785, 0.8491, 0.7205], ["O", 0.4205, 0.8843, 0.7567], ["O", 0.2718, 0.4356, 0.5231], ["O", 0.4972, 0.0174, 0.5981], ["O", 0.8557, 0.2089, 0.9382], ["O", 0.801, 0.0068, 0.3657], ["Hf", 0.2982, 0.2312, 0.1615], ["Al", 0.5059, 0.6524, 0.6273], ["Al", 0.7373, 0.5253, 0.2096], ["Hf", 0.8474, 0.316, 0.3628], ["O", 0.9017, 0.8601, 0.5368], ["O", 0.5926, 0.0921, 0.0912], ["O", 0.7272, 0.0778, 0.6419], ["O", 0.4299, 0.5196, 0.6351], ["O", 0.9427, 0.0274, 0.6986], ["O", 0.2196, 0.1348, 0.8018], ["O", 0.7922, 0.5126, 0.0582], ["Hf", 0.5944, 0.9964, 0.7405], ["Al", 0.4735, 0.0428, 0.0101], ["O", 0.3574, 0.9416, 0.4291], ["O", 0.2614, 0.856, 0.9544], ["Al", 0.9865, 0.5845, 0.7641], ["Hf", 0.1868, 0.9712, 0.0807], ["Hf", 0.6236, 0.7842, 0.1055], ["Hf", 0.8379, 0.1495, 0.769], ["O", 0.5524, 0.6723, 0.9917], ["O", 0.0367, 0.0557, 0.4903], ["O", 0.2468, 0.7071, 0.6311], ["O", 0.4057, 0.2544, 0.6455]]}, "structure_after_r2scan": {"lattice_angstrom": [[11.641, 0.267, 0.016], [0.267, 11.565, 0.084], [0.016, 0.084, 11.104]], "sites_fractional": [["O", 0.1453, 0.9046, 0.6894], ["Hf", 0.1128, 0.0877, 0.6792], ["O", 0.2642, 0.0497, 0.5754], ["Hf", 0.9684, 0.1855, 0.0981], ["Hf", 0.933, 0.8539, 0.0725], ["O", 0.7067, 0.4513, 0.3588], ["O", 0.8285, 0.6738, 0.4353], ["Hf", 0.8101, 0.3929, 0.9266], ["Al", 0.428, 0.387, 0.5563], ["O", 0.7061, 0.0846, 0.865], ["O", 0.3205, 0.2912, 0.9954], ["O", 0.2773, 0.4083, 0.8], ["O", 0.4842, 0.4488, 0.9415], ["O", 0.3065, 0.6333, 0.8896], ["Hf", 0.3415, 0.2287, 0.8159], ["O", 0.5108, 0.8929, 0.9907], ["O", 0.9693, 0.6997, 0.996], ["Hf", 0.6759, 0.0787, 0.2551], ["O", 0.139, 0.54, 0.0151], ["O", 0.0957, 0.6802, 0.7831], ["O", 0.0653, 0.6685, 0.4646], ["Hf", 0.7089, 0.4478, 0.6313], ["O", 0.9428, 0.2239, 0.2669], ["Hf", 0.2447, 0.5366, 0.6749], ["O", 0.3474, 0.0551, 0.0897], ["O", 0.8094, 0.3313, 0.7359], ["Hf", 0.9932, 0.3372, 0.6119], ["Al", 0.7158, 0.1536, 0.0063], ["O", 0.8578, 0.451, 0.5329], ["Hf", 0.5584, 0.3673, 0.3369], ["O", 0.8068, 0.1035, 0.1288], ["Al", 0.5445, 0.3782, 0.0715], ["Hf", 0.4111, 0.1219, 0.4931], ["O", 0.0143, 0.9998, 0.0248], ["O", 0.4724, 0.2944, 0.1835], ["Hf", 0.9692, 0.5292, 0.0865], ["O", 0.879, 0.2238, 0.5225], ["O", 0.5881, 0.3684, 0.5509], ["O", 0.0689, 0.4848, 0.6716], ["O", 0.4556, 0.7621, 0.5258], ["Hf", 0.9567, 0.5589, 0.3994], ["O", 0.5071, 0.6687, 0.7772], ["Hf", 0.4171, 0.7799, 0.891], ["O", 0.0309, 0.6172, 0.2402], ["Hf", 0.8709, 0.0372, 0.5232], ["O", 0.4602, 0.505, 0.3957], ["Hf", 0.7885, 0.8145, 0.3346], ["Hf", 0.3011, 0.4703, 0.976], ["O", 0.8834, 0.4714, 0.2552], ["O", 0.2202, 0.3577, 0.2388], ["O", 0.1721, 0.9405, 0.2479], ["O", 0.1444, 0.1516, 0.1136], ["Hf", 0.7614, 0.7536, 0.6076], ["Hf", 0.2022, 0.3283, 0.4137], ["O", 0.5272, 0.06, 0.3582], ["O", 0.6844, 0.4921, 0.8167], ["O", 0.7681, 0.8512, 0.0403], ["O", 0.9622, 0.3557, 0.055], ["O", 0.1364, 0.2409, 0.5639], ["Hf", 0.0588, 0.779, 0.6102], ["O", 0.1538, 0.8525, 0.4643], ["O", 0.6682, 0.8361, 0.4708], ["O", 0.0068, 0.2239, 0.7482], ["O", 0.4193, 0.29, 0.4259], ["O", 0.9396, 0.8397, 0.2513], ["O", 0.3602, 0.5337, 0.1244], ["O", 0.2672, 0.1608, 0.3516], ["O", 0.1174, 0.8028, 0.1058], ["O", 0.0387, 0.3957, 0.4272], ["Hf", 0.5166, 0.8765, 0.3866], ["Hf", 0.1189, 0.7617, 0.3004], ["Hf", 0.4134, 0.6111, 0.2633], ["O", 0.5863, 0.4798, 0.1812], ["O", 0.4712, 0.1064, 0.8609], ["O", 0.4935, 0.762, 0.2471], ["O", 0.2678, 0.6856, 0.3037], ["O", 0.7265, 0.6843, 0.2205], ["O", 0.6535, 0.6152, 0.5999], ["Al", 0.5641, 0.5641, 0.8818], ["Hf", 0.3136, 0.8642, 0.599], ["Hf", 0.1505, 0.7063, 0.954], ["Hf", 0.1822, 0.0165, 0.4041], ["O", 0.6466, 0.9012, 0.2452], ["O", 0.9047, 0.676, 0.6781], ["O", 0.6941, 0.2362, 0.3294], ["O", 0.67, 0.3065, 0.0132], ["O", 0.9334, 0.5008, 0.8823], ["O", 0.6811, 0.8528, 0.7276], ["O", 0.4057, 0.8793, 0.7486], ["O", 0.2685, 0.4377, 0.528], ["O", 0.5096, 0.0189, 0.5918], ["O", 0.8567, 0.211, 0.9401], ["O", 0.7976, 0.0018, 0.3665], ["Hf", 0.3017, 0.2243, 0.1645], ["Al", 0.5021, 0.6456, 0.6207], ["Al", 0.7319, 0.5276, 0.2142], ["Hf", 0.8423, 0.3204, 0.3692], ["O", 0.8991, 0.8595, 0.5422], ["O", 0.5933, 0.0954, 0.087], ["O", 0.7315, 0.0826, 0.638], ["O", 0.4244, 0.5191, 0.6419], ["O", 0.9441, 0.0279, 0.7028], ["O", 0.2187, 0.1257, 0.8141], ["O", 0.7876, 0.5167, 0.0593], ["Hf", 0.6048, 0.0061, 0.7379], ["Al", 0.4774, 0.0422, 0.008], ["O", 0.3562, 0.942, 0.4236], ["O", 0.2615, 0.85, 0.9538], ["Al", 0.9866, 0.5803, 0.7678], ["Hf", 0.1871, 0.9744, 0.0724], ["Hf", 0.6253, 0.787, 0.1007], ["Hf", 0.8402, 0.1553, 0.7657], ["O", 0.5521, 0.671, 0.9958], ["O", 0.0389, 0.055, 0.4899], ["O", 0.2476, 0.7044, 0.6229], ["O", 0.3999, 0.2504, 0.6453]]}, "run_times": ["r²SCAN and HSE06 on the channel's crystal in our DFT code (8 atoms): 120 s on 16 vCPUs (Intel Xeon).", "melt, quench and vibrations of the glass with PET-MAD, 6 runs (116 atoms): 1,861 to 2,797 s each on 4 vCPUs (AMD EPYC).", "r²SCAN relaxation of the glass in our DFT code, 6 runs (116 atoms): 190 to 754 s each on 16 vCPUs (AMD EPYC, Intel Xeon).", "levels of the glass in our DFT code, once with HSE06 and twice with dielectric-dependent PBE0, 6 runs (116 atoms): 586 to 992 s each on 16 vCPUs (AMD EPYC, Intel Xeon).", "melt and quench of the insulator on the channel with PET-MAD, 10 runs (220 atoms): 552 to 1,518 s each on 16 vCPUs (AMD EPYC, Intel Xeon).", "r²SCAN relaxation of the stack in our DFT code, 10 runs (220 atoms): 154 to 469 s each on 16 vCPUs (AMD EPYC, Intel Xeon)."]}